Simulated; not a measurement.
{"formula": "CaNi5Sn", "space_group": "Pnma", "property": "orbital make-up of the electronic states", "method": {"name": "r²SCAN, with Löwdin's projections of the states", "program": "our DFT code", "known_error": "In our tests on 61 crystals, our DFT code and VASP agreed within 0.05 eV on a centre and 1 point on a share nine times in ten, but another choice of orbitals often changes a share by 10 to 60% of itself, and typically moves a centre by 0.1 eV, or by 0.3 for an early metal's d and 0.7 for a metal's p."}, "notes": ["Our DFT code projects the states on free atoms' orbitals, made orthogonal by Löwdin's method, and our own script averages over energy, so counts and shares are approximate.", "A shell's centre is the mean energy of the middle 80% of its filled states, over all its element's atoms, and its marks are the means around their 10% and 90% points. Its count includes its share of the bonds, so a formally empty shell has one too.", "Energies are from the Fermi level, and states are counted down to −12 eV, or −17 for Sn 5s and Sn 5p. A shell may have gaps between its marks, so its centre is a mean and needn't be a level. Weight in a distant band can pull a mark far out, and the centre too.", "Densities of states are of both spins, and are converged to about 5%, except beside narrow peaks and in dips. Those at the Fermi level are averaged over about 0.1 eV, so beside a steep edge they take in its tail.", "The rest of the states lies in shells that aren't named, such as most elements' outer s, or in no orbital, as between the atoms. Most metals' empty p shells aren't projected on, so their neighbours' counts and shares take in part of that weight.", "The empty d shell of Ca is projected on for the shares, and not for the counts.", "The d shell of Ca is wide enough to take in part of the neighbours' states, so its weight at the Fermi level can be too high.", "These states are calculated without spin–orbit coupling, which would split Sn 5p."], "caution": "The crystal's structure or ground state is in some doubt; see the notes after the results.", "structure": {"cell": {"a": 8.032, "b": 4.809, "c": 10.189}, "sites": [["Ca", "4c", 0.247, 0.25, 0.0615], ["Ni", "4c", 0.0799, 0.25, 0.5153], ["Ni", "4c", 0.1889, 0.25, 0.7422], ["Ni", "4c", 0.4546, 0.25, 0.6047], ["Ni", "8d", 0.0647, -0.0002, 0.3103], ["Sn", "4c", 0.3587, 0.25, 0.3636]], "relaxed_in": "r²SCAN", "starting_structure": "a calculated one from the Alexandria database"}, "values": {"filled_shells": {"Ni 3d": {"electrons_per_atom": 8.9, "centre_eV": -1.86, "lower_mark_eV": -3.5, "upper_mark_eV": -0.6}, "Sn 5s": {"electrons_per_atom": 1.5, "centre_eV": -8.24, "lower_mark_eV": -9.6, "upper_mark_eV": -3.3}, "Sn 5p": {"electrons_per_atom": 3.2, "centre_eV": -3.75, "lower_mark_eV": -5.9, "upper_mark_eV": -1.3}}, "states_at_the_fermi_level_per_eV_per_atom": 0.83, "mean_states_per_eV_per_atom_in_ranges_from_the_fermi_level": {"−1.5 to 0 eV": 1.92, "−0.3 to 0 eV": 1.0, "0 to 0.3 eV": 0.77, "0 to 1.5 eV": 0.55}, "shares_at_the_fermi_level_percent": {"Ni 3d": 81, "Sn 5p": 6, "Ca 3d": 3, "Sn 5s": 1, "the rest": 9}, "states_at_the_fermi_level_per_eV_per_atom_of_its_element": {"Ca 3d": 0.19, "Ni 3d": 0.94, "Sn 5s": 0.074, "Sn 5p": 0.37}}, "ground_state": {"method": "r²SCAN", "program": "our DFT code", "energy_above_hull_meV_per_atom": 43, "magnetic_order": "ferromagnetic", "kind_of_order_is_decided_in_this_method": false}, "notes_on_the_results": {"notes": ["Within 1.5 eV of the Fermi level the density of states, per eV and atom and averaged over about 0.1 eV, is highest (2.59) at −0.85 eV. Within 1.5 eV of the Fermi level it is lowest (0.26) at the upper end of that range.", "The remaining notes are on the crystal's structure and ground state.", "The magnetic order is undecided, since the lowest states are too close to rank with confidence. DFT often gives a metal weak moments that the real one lacks, so this one's may not be real."]}, "run_times": {"this_property": ["Our DFT code, r²SCAN single point with density of states, 2 runs (28 atoms, 160 k-points, 784-point k-mesh for the density of states, spin-polarised): 6.1 to 12 min each on 16 vCPUs.", "Of these, the runs added for the analysis of the shells (methods run: r²SCAN) used 97 vCPU-minutes.", "Of these, the runs added for the analysis of the Fermi level (methods run: r²SCAN) used 3.3 vCPU-hours.", "A calculation may also rest on runs that weren't added for it."]}}